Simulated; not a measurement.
{"series": "A molecule breaks one of a surface atom's bonds (the etchant: HF; the surface: Ge(110), with one H on each top Ge atom; the site: 1; the bond: to *GeH (a chain bond); the atom's end groups: F₂; the atom's bonds to the solid: 2; the earlier steps: 1 × HF)", "what_changes": "the proton's relay", "about": "These values are gathered from the members' own records, and the series may have further members that aren't given here. A pair of members is compared in the methods that have both. The methods disagree on it if two put it in opposite orders, each by more than any stated margin, and it's otherwise too close to tell if one is within that margin. Signs are counted likewise. A percentage is null where the mean size is within the margin. Agreement between methods doesn't show that they're right.", "quantities": [{"quantity": "the barrier from the lowest earlier minimum on the surface to the saddle, in eV", "methods_and_checks": ["Plane-wave PAW DFT on slabs in VASP 6.6.1, with no zero-point terms. A learned potential proposed the structures, r²SCAN+rVV10 converged them, and any other method is a single point on those. Where 17 saddles from the same search were set against experiments, mostly for small molecules on silicon and metals, r²SCAN+rVV10's energy from the gas was off by 0.38 eV on average (70% of their mean size), and too low in 16. Against seven measured activation energies of eliminations from silanes, halodisilanes and germanes in the gas, r²SCAN+rVV10 with zero-point terms was off by 0.18 eV on average (8%), and missed our mark on the changes between like reactions (0.28 eV off, or about 100% of their mean size). On those molecules ωB97M-V (7%) and CCSD(T) (5%) met our marks. The highest step of one atom's removal didn't predict the measured activation energies of eight whole etches of Si and SiO₂, and missed our mark. Three of those, all by halogens or their atoms, had a stage for which no path to a stable product was found, and the other five were off by 0.8 eV on average (about 80%). These checks, and any counts of repeated searches, are from calculations in our DFT code, another code. The quickest 26 of 28 steps that were searched afresh in both codes had the same sort of outcome, though in one a search found only a part of the path. Their r²SCAN+rVV10 barriers and other energies differed by a mean 0.018 eV (under 2%), and by at most 0.05 eV but for two reaction energies (0.13 and 0.28 eV), whose searches probably found different products. The other 2 weren't compared. RPBE has no dispersion term, so can put a state that dispersion binds, as it does a large adsorbed molecule, far too high. The methods' agreement is therefore also counted without it. A value “on a cluster” is a hybrid's on the slab, corrected to the named method on a cluster that is cut from it, and so isn't independent of that hybrid's."], "members": [{"member": "HF", "note": "Earlier steps pressed their atoms into a tight place, and the value includes the relief of any strain there.", "r²SCAN+rVV10": 1.82, "HSE06-D3(BJ)": 2.13, "rev-vdW-DF2": 1.73, "RPBE": 2.07, "ωB97M-V on a cluster": 2.34}, {"member": "H₂O", "note": "Earlier steps pressed their atoms into a tight place, and the value includes the relief of any strain there.", "r²SCAN+rVV10": 1.58, "HSE06-D3(BJ)": 1.82, "rev-vdW-DF2": 1.5, "RPBE": 1.9, "ωB97M-V on a cluster": 1.89}, {"member": "none", "note": "Earlier steps pressed their atoms into a tight place, and the value includes the relief of any strain there.", "r²SCAN+rVV10": 1.52, "HSE06-D3(BJ)": 1.75, "rev-vdW-DF2": 1.48, "RPBE": 1.69, "ωB97M-V on a cluster": 1.85}], "agreement": {"margin": 0.03, "all methods but RPBE and ωB97M-V on a cluster": {"on_each_member's_sign": {"agree": 3, "disagree": 0}, "on_each_pair's_order": {"agree": 2, "disagree": 0, "too_close_to_tell": 1}}, "all methods": {"on_each_member's_sign": {"agree": 3, "disagree": 0}, "on_each_pair's_order": {"agree": 2, "disagree": 0, "too_close_to_tell": 1}}, "HSE06-D3(BJ) against r²SCAN+rVV10": {"on_each_member's_sign": {"agree": 3, "disagree": 0}, "on_each_pair's_order": {"agree": 3, "disagree": 0}, "mean_difference": 0.26, "mean_absolute_difference_as_percent_of_the_mean_size": 15.9, "mean_absolute_difference_in_changes_between_members_as_percent_of_their_mean_size": 26.7}, "rev-vdW-DF2 against r²SCAN+rVV10": {"on_each_member's_sign": {"agree": 3, "disagree": 0}, "on_each_pair's_order": {"agree": 2, "disagree": 0, "too_close_to_tell": 1}, "mean_difference": -0.07, "mean_absolute_difference_as_percent_of_the_mean_size": 4.3, "mean_absolute_difference_in_changes_between_members_as_percent_of_their_mean_size": 16.7}, "RPBE against r²SCAN+rVV10": {"on_each_member's_sign": {"agree": 3, "disagree": 0}, "on_each_pair's_order": {"agree": 3, "disagree": 0}, "mean_difference": 0.247, "mean_absolute_difference_as_percent_of_the_mean_size": 15.0, "mean_absolute_difference_in_changes_between_members_as_percent_of_their_mean_size": 50.0}, "ωB97M-V on a cluster against r²SCAN+rVV10": {"on_each_member's_sign": {"agree": 3, "disagree": 0}, "on_each_pair's_order": {"agree": 3, "disagree": 0}, "mean_difference": 0.387, "mean_absolute_difference_as_percent_of_the_mean_size": 23.6, "mean_absolute_difference_in_changes_between_members_as_percent_of_their_mean_size": 70.0}}}, {"quantity": "the largest rise on the whole way from the reactants to the products, any desorption included, in eV", "methods_and_checks": ["Plane-wave PAW DFT on slabs in VASP 6.6.1, with no zero-point terms. A learned potential proposed the structures, r²SCAN+rVV10 converged them, and any other method is a single point on those. Where 17 saddles from the same search were set against experiments, mostly for small molecules on silicon and metals, r²SCAN+rVV10's energy from the gas was off by 0.38 eV on average (70% of their mean size), and too low in 16. Against seven measured activation energies of eliminations from silanes, halodisilanes and germanes in the gas, r²SCAN+rVV10 with zero-point terms was off by 0.18 eV on average (8%), and missed our mark on the changes between like reactions (0.28 eV off, or about 100% of their mean size). On those molecules ωB97M-V (7%) and CCSD(T) (5%) met our marks. The highest step of one atom's removal didn't predict the measured activation energies of eight whole etches of Si and SiO₂, and missed our mark. Three of those, all by halogens or their atoms, had a stage for which no path to a stable product was found, and the other five were off by 0.8 eV on average (about 80%). These checks, and any counts of repeated searches, are from calculations in our DFT code, another code. The quickest 26 of 28 steps that were searched afresh in both codes had the same sort of outcome, though in one a search found only a part of the path. Their r²SCAN+rVV10 barriers and other energies differed by a mean 0.018 eV (under 2%), and by at most 0.05 eV but for two reaction energies (0.13 and 0.28 eV), whose searches probably found different products. The other 2 weren't compared. RPBE has no dispersion term, so can put a state that dispersion binds, as it does a large adsorbed molecule, far too high. The methods' agreement is therefore also counted without it. A value “on a cluster” is a hybrid's on the slab, corrected to the named method on a cluster that is cut from it, and so isn't independent of that hybrid's."], "members": [{"member": "HF", "note": "Earlier steps pressed their atoms into a tight place, and the value includes the relief of any strain there.", "r²SCAN+rVV10": 1.82, "HSE06-D3(BJ)": 2.13, "rev-vdW-DF2": 1.73, "RPBE": 2.07, "ωB97M-V on a cluster": 2.34}, {"member": "H₂O", "note": "Earlier steps pressed their atoms into a tight place, and the value includes the relief of any strain there.", "r²SCAN+rVV10": 1.58, "HSE06-D3(BJ)": 1.82, "rev-vdW-DF2": 1.5, "RPBE": 1.9, "ωB97M-V on a cluster": 1.89}, {"member": "none", "note": "Earlier steps pressed their atoms into a tight place, and the value includes the relief of any strain there.", "r²SCAN+rVV10": 1.52, "HSE06-D3(BJ)": 1.75, "rev-vdW-DF2": 1.48, "RPBE": 1.69, "ωB97M-V on a cluster": 1.85}], "agreement": {"margin": 0.03, "all methods but RPBE and ωB97M-V on a cluster": {"on_each_member's_sign": {"agree": 3, "disagree": 0}, "on_each_pair's_order": {"agree": 2, "disagree": 0, "too_close_to_tell": 1}}, "all methods": {"on_each_member's_sign": {"agree": 3, "disagree": 0}, "on_each_pair's_order": {"agree": 2, "disagree": 0, "too_close_to_tell": 1}}, "HSE06-D3(BJ) against r²SCAN+rVV10": {"on_each_member's_sign": {"agree": 3, "disagree": 0}, "on_each_pair's_order": {"agree": 3, "disagree": 0}, "mean_difference": 0.26, "mean_absolute_difference_as_percent_of_the_mean_size": 15.9, "mean_absolute_difference_in_changes_between_members_as_percent_of_their_mean_size": 26.7}, "rev-vdW-DF2 against r²SCAN+rVV10": {"on_each_member's_sign": {"agree": 3, "disagree": 0}, "on_each_pair's_order": {"agree": 2, "disagree": 0, "too_close_to_tell": 1}, "mean_difference": -0.07, "mean_absolute_difference_as_percent_of_the_mean_size": 4.3, "mean_absolute_difference_in_changes_between_members_as_percent_of_their_mean_size": 16.7}, "RPBE against r²SCAN+rVV10": {"on_each_member's_sign": {"agree": 3, "disagree": 0}, "on_each_pair's_order": {"agree": 3, "disagree": 0}, "mean_difference": 0.247, "mean_absolute_difference_as_percent_of_the_mean_size": 15.0, "mean_absolute_difference_in_changes_between_members_as_percent_of_their_mean_size": 50.0}, "ωB97M-V on a cluster against r²SCAN+rVV10": {"on_each_member's_sign": {"agree": 3, "disagree": 0}, "on_each_pair's_order": {"agree": 3, "disagree": 0}, "mean_difference": 0.387, "mean_absolute_difference_as_percent_of_the_mean_size": 23.6, "mean_absolute_difference_in_changes_between_members_as_percent_of_their_mean_size": 70.0}}}, {"quantity": "the saddle's energy from the gas, in eV", "methods_and_checks": ["Plane-wave PAW DFT on slabs in VASP 6.6.1, with no zero-point terms. A learned potential proposed the structures, r²SCAN+rVV10 converged them, and any other method is a single point on those. Where 17 saddles from the same search were set against experiments, mostly for small molecules on silicon and metals, r²SCAN+rVV10's energy from the gas was off by 0.38 eV on average (70% of their mean size), and too low in 16. Against seven measured activation energies of eliminations from silanes, halodisilanes and germanes in the gas, r²SCAN+rVV10 with zero-point terms was off by 0.18 eV on average (8%), and missed our mark on the changes between like reactions (0.28 eV off, or about 100% of their mean size). On those molecules ωB97M-V (7%) and CCSD(T) (5%) met our marks. The highest step of one atom's removal didn't predict the measured activation energies of eight whole etches of Si and SiO₂, and missed our mark. Three of those, all by halogens or their atoms, had a stage for which no path to a stable product was found, and the other five were off by 0.8 eV on average (about 80%). These checks, and any counts of repeated searches, are from calculations in our DFT code, another code. The quickest 26 of 28 steps that were searched afresh in both codes had the same sort of outcome, though in one a search found only a part of the path. Their r²SCAN+rVV10 barriers and other energies differed by a mean 0.018 eV (under 2%), and by at most 0.05 eV but for two reaction energies (0.13 and 0.28 eV), whose searches probably found different products. The other 2 weren't compared. RPBE has no dispersion term, so can put a state that dispersion binds, as it does a large adsorbed molecule, far too high. The methods' agreement is therefore also counted without it. A value “on a cluster” is a hybrid's on the slab, corrected to the named method on a cluster that is cut from it, and so isn't independent of that hybrid's."], "members": [{"member": "HF", "note": "Earlier steps pressed their atoms into a tight place, and the value includes the relief of any strain there.", "r²SCAN+rVV10": 0.92, "HSE06-D3(BJ)": 1.36, "rev-vdW-DF2": 0.92, "RPBE": 1.66, "ωB97M-V on a cluster": 1.59}, {"member": "H₂O", "note": "Earlier steps pressed their atoms into a tight place, and the value includes the relief of any strain there.", "r²SCAN+rVV10": 0.6, "HSE06-D3(BJ)": 0.94, "rev-vdW-DF2": 0.61, "RPBE": 1.47, "ωB97M-V on a cluster": 1.07}, {"member": "none", "note": "Earlier steps pressed their atoms into a tight place, and the value includes the relief of any strain there.", "r²SCAN+rVV10": 1.14, "HSE06-D3(BJ)": 1.43, "rev-vdW-DF2": 1.14, "RPBE": 1.53, "ωB97M-V on a cluster": 1.57}], "agreement": {"margin": 0.03, "all methods but RPBE and ωB97M-V on a cluster": {"on_each_member's_sign": {"agree": 3, "disagree": 0}, "on_each_pair's_order": {"agree": 3, "disagree": 0}}, "all methods": {"on_each_member's_sign": {"agree": 3, "disagree": 0}, "on_each_pair's_order": {"agree": 2, "disagree": 1}}, "HSE06-D3(BJ) against r²SCAN+rVV10": {"on_each_member's_sign": {"agree": 3, "disagree": 0}, "on_each_pair's_order": {"agree": 3, "disagree": 0}, "mean_difference": 0.357, "mean_absolute_difference_as_percent_of_the_mean_size": 40.2, "mean_absolute_difference_in_changes_between_members_as_percent_of_their_mean_size": 27.8}, "rev-vdW-DF2 against r²SCAN+rVV10": {"on_each_member's_sign": {"agree": 3, "disagree": 0}, "on_each_pair's_order": {"agree": 3, "disagree": 0}, "mean_difference": 0.00333, "mean_absolute_difference_as_percent_of_the_mean_size": 0.4, "mean_absolute_difference_in_changes_between_members_as_percent_of_their_mean_size": 1.9}, "RPBE against r²SCAN+rVV10": {"on_each_member's_sign": {"agree": 3, "disagree": 0}, "on_each_pair's_order": {"agree": 2, "disagree": 1}, "mean_difference": 0.667, "mean_absolute_difference_as_percent_of_the_mean_size": 75.2, "mean_absolute_difference_in_changes_between_members_as_percent_of_their_mean_size": 88.9}, "ωB97M-V on a cluster against r²SCAN+rVV10": {"on_each_member's_sign": {"agree": 3, "disagree": 0}, "on_each_pair's_order": {"agree": 2, "disagree": 0, "too_close_to_tell": 1}, "mean_difference": 0.523, "mean_absolute_difference_as_percent_of_the_mean_size": 59.0, "mean_absolute_difference_in_changes_between_members_as_percent_of_their_mean_size": 44.4}}}, {"quantity": "the adsorption energy, in eV", "methods_and_checks": ["Plane-wave PAW DFT on slabs in VASP 6.6.1, with no zero-point terms. A learned potential proposed the structures, r²SCAN+rVV10 converged them, and any other method is a single point on those. Where 17 saddles from the same search were set against experiments, mostly for small molecules on silicon and metals, r²SCAN+rVV10's energy from the gas was off by 0.38 eV on average (70% of their mean size), and too low in 16. Against seven measured activation energies of eliminations from silanes, halodisilanes and germanes in the gas, r²SCAN+rVV10 with zero-point terms was off by 0.18 eV on average (8%), and missed our mark on the changes between like reactions (0.28 eV off, or about 100% of their mean size). On those molecules ωB97M-V (7%) and CCSD(T) (5%) met our marks. The highest step of one atom's removal didn't predict the measured activation energies of eight whole etches of Si and SiO₂, and missed our mark. Three of those, all by halogens or their atoms, had a stage for which no path to a stable product was found, and the other five were off by 0.8 eV on average (about 80%). These checks, and any counts of repeated searches, are from calculations in our DFT code, another code. The quickest 26 of 28 steps that were searched afresh in both codes had the same sort of outcome, though in one a search found only a part of the path. Their r²SCAN+rVV10 barriers and other energies differed by a mean 0.018 eV (under 2%), and by at most 0.05 eV but for two reaction energies (0.13 and 0.28 eV), whose searches probably found different products. The other 2 weren't compared. RPBE has no dispersion term, so can put a state that dispersion binds, as it does a large adsorbed molecule, far too high. The methods' agreement is therefore also counted without it. A value “on a cluster” is a hybrid's on the slab, corrected to the named method on a cluster that is cut from it, and so isn't independent of that hybrid's."], "members": [{"member": "HF", "note": "Earlier steps pressed their atoms into a tight place, and the value includes the relief of any strain there.", "r²SCAN+rVV10": -0.9, "HSE06-D3(BJ)": -0.77, "rev-vdW-DF2": -0.81, "RPBE": -0.41, "ωB97M-V on a cluster": -0.75}, {"member": "H₂O", "note": "Earlier steps pressed their atoms into a tight place, and the value includes the relief of any strain there.", "r²SCAN+rVV10": -0.98, "HSE06-D3(BJ)": -0.88, "rev-vdW-DF2": -0.89, "RPBE": -0.43, "ωB97M-V on a cluster": -0.82}, {"member": "none", "note": "Earlier steps pressed their atoms into a tight place, and the value includes the relief of any strain there.", "r²SCAN+rVV10": -0.38, "HSE06-D3(BJ)": -0.33, "rev-vdW-DF2": -0.34, "RPBE": -0.16, "ωB97M-V on a cluster": -0.28}], "agreement": {"margin": 0.03, "all methods but RPBE and ωB97M-V on a cluster": {"on_each_member's_sign": {"agree": 3, "disagree": 0}, "on_each_pair's_order": {"agree": 3, "disagree": 0}}, "all methods": {"on_each_member's_sign": {"agree": 3, "disagree": 0}, "on_each_pair's_order": {"agree": 2, "disagree": 0, "too_close_to_tell": 1}}, "HSE06-D3(BJ) against r²SCAN+rVV10": {"on_each_member's_sign": {"agree": 3, "disagree": 0}, "on_each_pair's_order": {"agree": 3, "disagree": 0}, "mean_difference": 0.0933, "mean_absolute_difference_as_percent_of_the_mean_size": 12.4, "mean_absolute_difference_in_changes_between_members_as_percent_of_their_mean_size": 13.3}, "rev-vdW-DF2 against r²SCAN+rVV10": {"on_each_member's_sign": {"agree": 3, "disagree": 0}, "on_each_pair's_order": {"agree": 3, "disagree": 0}, "mean_difference": 0.0733, "mean_absolute_difference_as_percent_of_the_mean_size": 9.7, "mean_absolute_difference_in_changes_between_members_as_percent_of_their_mean_size": 8.3}, "RPBE against r²SCAN+rVV10": {"on_each_member's_sign": {"agree": 3, "disagree": 0}, "on_each_pair's_order": {"agree": 2, "disagree": 0, "too_close_to_tell": 1}, "mean_difference": 0.42, "mean_absolute_difference_as_percent_of_the_mean_size": 55.8, "mean_absolute_difference_in_changes_between_members_as_percent_of_their_mean_size": 55.0}, "ωB97M-V on a cluster against r²SCAN+rVV10": {"on_each_member's_sign": {"agree": 3, "disagree": 0}, "on_each_pair's_order": {"agree": 3, "disagree": 0}, "mean_difference": 0.137, "mean_absolute_difference_as_percent_of_the_mean_size": 18.1, "mean_absolute_difference_in_changes_between_members_as_percent_of_their_mean_size": 10.0}}}, {"quantity": "the reaction energy, in eV", "methods_and_checks": ["Plane-wave PAW DFT on slabs in VASP 6.6.1, with no zero-point terms. A learned potential proposed the structures, r²SCAN+rVV10 converged them, and any other method is a single point on those. Where 17 saddles from the same search were set against experiments, mostly for small molecules on silicon and metals, r²SCAN+rVV10's energy from the gas was off by 0.38 eV on average (70% of their mean size), and too low in 16. Against seven measured activation energies of eliminations from silanes, halodisilanes and germanes in the gas, r²SCAN+rVV10 with zero-point terms was off by 0.18 eV on average (8%), and missed our mark on the changes between like reactions (0.28 eV off, or about 100% of their mean size). On those molecules ωB97M-V (7%) and CCSD(T) (5%) met our marks. The highest step of one atom's removal didn't predict the measured activation energies of eight whole etches of Si and SiO₂, and missed our mark. Three of those, all by halogens or their atoms, had a stage for which no path to a stable product was found, and the other five were off by 0.8 eV on average (about 80%). These checks, and any counts of repeated searches, are from calculations in our DFT code, another code. The quickest 26 of 28 steps that were searched afresh in both codes had the same sort of outcome, though in one a search found only a part of the path. Their r²SCAN+rVV10 barriers and other energies differed by a mean 0.018 eV (under 2%), and by at most 0.05 eV but for two reaction energies (0.13 and 0.28 eV), whose searches probably found different products. The other 2 weren't compared. RPBE has no dispersion term, so can put a state that dispersion binds, as it does a large adsorbed molecule, far too high. The methods' agreement is therefore also counted without it. A value “on a cluster” is a hybrid's on the slab, corrected to the named method on a cluster that is cut from it, and so isn't independent of that hybrid's. A relay comes back unchanged, so it can't change this energy. Any differences here only show which forms of the surface and the product each case's search found."], "members": [{"member": "HF", "note": "Earlier steps pressed their atoms into a tight place, and the value includes the relief of any strain there. It's to the lowest product found. The path's own is +0.23 eV in r²SCAN+rVV10.", "r²SCAN+rVV10": 0.01, "HSE06-D3(BJ)": 0.19, "rev-vdW-DF2": 0.16, "RPBE": 0.63}, {"member": "H₂O", "note": "Earlier steps pressed their atoms into a tight place, and the value includes the relief of any strain there.", "r²SCAN+rVV10": 0.01, "HSE06-D3(BJ)": 0.2, "rev-vdW-DF2": 0.15, "RPBE": 0.61, "ωB97M-V on a cluster": 0.04}, {"member": "none", "note": "Earlier steps pressed their atoms into a tight place, and the value includes the relief of any strain there.", "r²SCAN+rVV10": 0.01, "HSE06-D3(BJ)": 0.2, "rev-vdW-DF2": 0.15, "RPBE": 0.61, "ωB97M-V on a cluster": 0.05}], "agreement": {"margin": 0.03, "all methods but RPBE and ωB97M-V on a cluster": {"on_each_member's_sign": {"agree": 0, "disagree": 0, "too_close_to_tell": 3}, "on_each_pair's_order": {"agree": 0, "disagree": 0, "too_close_to_tell": 3}}, "all methods": {"on_each_member's_sign": {"agree": 0, "disagree": 0, "too_close_to_tell": 3}, "on_each_pair's_order": {"agree": 0, "disagree": 0, "too_close_to_tell": 3}}, "HSE06-D3(BJ) against r²SCAN+rVV10": {"on_each_member's_sign": {"agree": 0, "disagree": 0, "too_close_to_tell": 3}, "on_each_pair's_order": {"agree": 0, "disagree": 0, "too_close_to_tell": 3}, "mean_difference": 0.187, "mean_absolute_difference_as_percent_of_the_mean_size": null, "mean_absolute_difference_in_changes_between_members_as_percent_of_their_mean_size": null}, "rev-vdW-DF2 against r²SCAN+rVV10": {"on_each_member's_sign": {"agree": 0, "disagree": 0, "too_close_to_tell": 3}, "on_each_pair's_order": {"agree": 0, "disagree": 0, "too_close_to_tell": 3}, "mean_difference": 0.143, "mean_absolute_difference_as_percent_of_the_mean_size": null, "mean_absolute_difference_in_changes_between_members_as_percent_of_their_mean_size": null}, "RPBE against r²SCAN+rVV10": {"on_each_member's_sign": {"agree": 0, "disagree": 0, "too_close_to_tell": 3}, "on_each_pair's_order": {"agree": 0, "disagree": 0, "too_close_to_tell": 3}, "mean_difference": 0.607, "mean_absolute_difference_as_percent_of_the_mean_size": null, "mean_absolute_difference_in_changes_between_members_as_percent_of_their_mean_size": null}, "ωB97M-V on a cluster against r²SCAN+rVV10": {"on_each_member's_sign": {"agree": 0, "disagree": 0, "too_close_to_tell": 2}, "on_each_pair's_order": {"agree": 0, "disagree": 0, "too_close_to_tell": 1}, "mean_difference": 0.035, "mean_absolute_difference_as_percent_of_the_mean_size": null, "mean_absolute_difference_in_changes_between_members_as_percent_of_their_mean_size": null}}}]}